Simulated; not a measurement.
{"formula": "Yb2Pb", "space_group": "P6_3/mmc", "property": "band gap", "method": {"name": "HSE06, without phonons or spin–orbit coupling", "program": "dft", "known_error": "In our tests HSE06 closed several narrow gaps, of up to 0.3 eV, and an optical one of 0.75 eV. A zero can also be false where the real crystal has a lower symmetry."}, "notes": ["The remaining notes are on the crystal's structure and ground state.", "r²SCAN binds trivalent Yb too weakly, by about 0.6 eV for each Yb atom beyond its usual error, and divalent YbCl₂ by 0.4, in our tests against measurement. It also puts Yb's filled 4f levels too high, which narrows the gap of a compound of divalent Yb or closes it."], "caution": "The crystal's structure or ground state is in some doubt; see the notes after the results.", "values": {"band_gap_eV": 0.0, "band_gap_with_spin_orbit_eV": null}, "structure": {"cell": {"a": 5.387, "c": 6.945}, "sites": [["Yb", "2a", 0, 0, 0], ["Yb", "2c", "1/3", "2/3", 0.25], ["Pb", "2d", "1/3", "2/3", 0.75]], "relaxed_in": "r²SCAN", "starting_structure": "a calculated one from the Materials Project"}, "ground_state": {"method": "r²SCAN", "program": "dft", "energy_above_hull_meV_per_atom": 0, "band_gap_eV": 0.0, "band_gap_with_spin_orbit_eV": 0.0, "magnetic_order": "none"}, "notes_on_the_results": {"notes": ["HSE06 with spin–orbit coupling wasn't run, since so plain a metal would have no gap with it either.", "The remaining notes are on the crystal's structure and ground state.", "The crystal's relaxation began in space group Pnma with 12 atoms in the primitive cell, and ended within 0.03 Å of the higher symmetry of space group P6_3/mmc.", "Spin–orbit coupling takes the ground state's density of states at the Fermi level from 0.58 to 7.12 per eV per atom. So large a change may come from a sharp peak, and is then unreliable."]}, "run_times": {"this_property": ["HSE06 single point with band energies (6 atoms, 100 k-points, bands at 10 k-points): 2.7 min on 16 vCPUs (AMD EPYC)."]}}